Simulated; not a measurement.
{"formula": "BeCdSi2P4", "space_group": "I-4", "property": "point defect", "of": {"defect": "Si vacancy", "site": ["Si", "2b", 0, 0, 0.5]}, "method": {"name": "r²SCAN supercell at one k-point, searched from several starting structures in PBEsol, corrected for its size, and set against HSE06's band edges", "program": "VASP 6.6.1, with our DFT code for the band edges and the permittivity, and pydefect 0.10.1 for the correction"}, "notes": ["At a charge of −2 or above, the vacancy's holes can bond the anions around it in many ways. So further starting structures brought those anions together, or moved one towards the empty site. The most promising new structures, if any, were also relaxed in r²SCAN, and count where it finds them clearly lower. A still lower one isn't ruled out.", "The remaining notes are on the crystal's structure and ground state.", "The gap in r²SCAN is typically 20 to 30% too narrow, by our tests."], "caution": "Some of these results are doubtful; see the notes after them.", "values": {"host_band_gap_eV": 2.06, "stable_charges": null, "transition_levels": [{"charges": "+2/0", "above_valence_band_eV": 0.37, "below_conduction_band_eV": 1.69}, {"charges": "0/-2", "above_valence_band_eV": null, "below_conduction_band_eV": null}, {"charges": "-2/-3", "above_valence_band_eV": null, "below_conduction_band_eV": null}], "formation_energy_with_fermi_level_at_valence_band_top_eV": {"+2": 1.07, "+1": 1.76, "0": 1.81, "-1": 3.82, "-2": null, "-3": 7.83, "-4": 9.91}, "formation_energy_with_fermi_level_in_mid_gap_eV": 1.81, "growth_for_these_energies": {"favours_the_defect": "most", "chemical_potentials_from_elements_at_0_K_eV": {"Si": -0.55}, "in_equilibrium_with": ["the phases into which the crystal would decompose, in its place", "solid CdSiP₂ from the Materials Project", "solid CdP₂ from the Materials Project"]}, "opposite_growth": {"chemical_potentials_from_elements_at_0_K_eV": {"Si": 0.0}, "in_equilibrium_with": ["the phases into which the crystal would decompose, in its place", "elemental Si"], "adds_to_formation_energy_eV": 0.55}, "unpaired_electrons": {"+2": 0, "0": 0, "-2": 0, "-3": 1}, "capture_of_a_carrier": {"charge_before": 2, "captures": "electron", "zero_phonon_line_eV": 1.37, "relaxation_energy_eV": 0.46, "mean_phonon_energy_meV": 23, "huang_rhys_factor": null, "classical_barrier_to_nonradiative_capture_eV": 0.44, "emission_peak_if_radiative_eV": 0.9, "emission_width_at_300_K_eV": 0.38}}, "structure": {"cell": {"a": 5.376, "c": 10.466}, "sites": [["Be", "2a", 0, 0, 0], ["Cd", "2c", 0, 0.5, 0.25], ["Si", "2b", 0, 0, 0.5], ["Si", "2d", 0, 0.5, 0.75], ["P", "8g", 0.2257, 0.2668, 0.8856]], "relaxed_in": "r²SCAN", "starting_structure": "a calculated one from the Open Quantum Materials Database"}, "ground_state": {"method": "r²SCAN", "program": "our DFT code", "energy_above_hull_meV_per_atom": 48, "magnetic_order": "none"}, "notes_on_the_results": {"notes": ["Charges from +2 to −4 were calculated, in a supercell of 48 atoms whose images lie 10.0 Å apart. There, at one mean-value k-point, away from Γ, VASP relaxed 48 defect structures with PBEsol, and then, with r²SCAN, the best at each charge that the defect held. A relaxation stops, often at its first step in the second functional, once it is predicted to gain under 4 meV more in the first or 8 meV in the second, and that gain is counted. One that runs out of steps may have up to 50 meV left. The size correction (after Kumagai and Oba) uses a static permittivity of 11.1 to 11.3 by axis. Of two sites it is on the one that is lowest at a charge of −4, by 0.44 eV in PBEsol. Its other charges were started only there, and on another site its levels may differ.", "Aligned by the mean electrostatic potential, HSE06's valence-band top lies 0.32 eV below r²SCAN's, and its conduction-band bottom 0.10 eV above r²SCAN's, whose gap is 1.64 eV with the supercell's settings. Unless it is said below, a deep level stays put while those edges move, so its depth changes by that edge's shift.", "The level (+2/0) takes more than one electron at once (negative U), and there the charge +1 lies 0.32 eV higher.", "At a charge of −3, with one unpaired electron and 44% of the atoms' spin on two P, its 4 nearest P (at first 2.28 Å away) move about 0.05 Å inwards. At a charge of 0, one P atom nearby moves 2.3 Å, into the empty site, and then has 3 P at 2.23 to 2.28 Å. At a charge of +2, one P atom nearby moves 2.2 Å, into the empty site, and then has 3 P at 2.22 to 2.28 Å.", "At a charge of −2 it or the atoms near it can rearrange, but the best such structure that was found misses being stable by 0.12 eV where it comes nearest: one P atom nearby moves 2.1 Å, into the empty site, and then has 2 P at 2.17 to 2.20 Å.", "These energies put the crystal 48 meV per atom above its competing phases of other formulas, so it is taken as level with them, which narrows the chemical potentials' range or fixes them.", "At a charge of +2 the defect can capture an electron from the conduction-band bottom, which frees 1.37 eV. The atoms then move, by 8.7 amu^½ Å in mass-weighted distance, and give 0.46 eV to phonons, so the emission peaks at 0.90 eV. By the forces that set off that motion, the phonons' mean energy is 23 meV, and so the Huang–Rhys factor is 20. That makes the band 0.24 eV wide at half its height in the cold, and 0.38 eV at 300 K. The two states' parabolas cross 0.44 eV up, which is the classical barrier to capture without light. Any error in HSE06's gap passes into these energies. This capture is at the level (+2/+1), 0.69 eV above the valence-band top and 1.37 eV below the conduction-band bottom. That isn't among the levels above, since the state at a charge of +1 misses being stable by 0.32 eV where it comes nearest. In that state, with one unpaired electron and 52% of the atoms' spin on one Si and four P, one P atom nearby moves 2.3 Å, into the empty site, and then has 3 P at 2.21 to 2.26 Å. Stiff modes rule the phonons' mean energy, and far softer ones the atoms' motion, so that Huang–Rhys factor can't be trusted. In our tests in GaN, this method's emission peaks were 0.15 to 0.9 eV too low.", "The closed shell at a charge of −2 came out unstable beside a stable open one, from whose structure it wasn't started. So a lower form or spin of it may have been missed, and its energy and levels aren't settled. With the Fermi level at the conduction-band bottom, Be on Si's site and a distant vacancy of Be together cost 2.7 eV less, so there this vacancy may turn into such a pair. The closed shell at a charge of −4 didn't come out stable, but may be, since in r²SCAN the size correction and the valence-band top's move to HSE06's come to over two thirds of its level's height.", "These numbers aren't settled, and are only for information. The charges that came out stable are +2, 0 and −3. With the Fermi level at the valence-band top, the formation energy came out at 5.95 eV at a charge of −2. Counted from the valence-band top, the runs put the level (0/−3) at 2.01 eV.", "The size correction reaches 3.7 eV, so the energy at a charge of −3 and −4 is less sure. At a charge of 0 and +2 it has in effect become P on Si's site beside a vacancy of P. No barrier to that change was calculated, so a plain vacancy may persist, with other levels. Only the nearest neighbours are listed, so longer bonds may be left out."], "on_the_method": {"known_error": "This sort of defect wasn't checked systematically, but donors' levels deeper than 0.1 eV were 0.4 eV from measured ones on average, and anion vacancies' 0.6 eV; formation energies were 0.5 eV off for Schottky and Frenkel pairs, nearly all in halides, and a like calculation of neutral oxygen vacancies was 0.8 eV off."}}, "run_times": {"this_property": ["Our DFT code, r²SCAN single point (8 atoms, 75 k-points): 6 s on 4 vCPUs (Intel Xeon Platinum 8488C).", "Our DFT code, HSE06 single point with band energies (8 atoms, 75 k-points, bands at 3 k-points): 46 s on 16 vCPUs (AMD EPYC).", "Our DFT code, r²SCAN single point with band energies (8 atoms, 128 k-points, bands at 4 k-points): 6 s on 4 vCPUs (AMD EPYC).", "Our DFT code, r²SCAN DFPT Γ-point phonons, permittivity and Born charges with their ground state (8 atoms, 5×5×5 k-mesh, further k-points of its own for the field's response): 25 s on 16 vCPUs (AMD EPYC).", "pydefect, finite-size charge corrections, 51 runs: 1 to 4 s each on 4 vCPUs (AMD EPYC), summing to 2.0 min.", "Its runs, timed or not, include those on the perfect crystal, and any on an element, but not those behind its hull of competing phases."]}}